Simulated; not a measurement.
{"material": "amorphous SiO₂/largely crystalline HfO₂ with an oxide layer of 50% Mo and 50% Ti", "family": "dipole layers between amorphous silica and largely crystalline hafnia", "design": {"dopant": "Mo", "codopant": "Ti", "share": 50}, "added_cations_1e14_per_cm2": {"Mo": 3.63, "Ti": 3.63}, "method": "Learned potentials made this structure. NEP89 quenched the two films, and PET-MAD relaxed them, and then, with every mass set to 25 u, melted the middle of the stack at 5000 K, held it at 3200 K for 4.5 ps, cooled it to 1400 K in 9 ps and then to 100 K, and relaxed it. r²SCAN at 500 eV (PAW, Γ point, dipole correction) then relaxed it for up to 12 steps, towards 0.12 eV/Å. Atoms tagged 0 stayed where the potentials put them, and those tagged 2 moved as one body. The undoped stacks' and crystalline oxides' values were calculated beforehand in the DFT code, with the same PAW files. A threshold shift is the vacuum step of a blank, which is the same stack with a layer of HfO₂, less this stack's.", "check_against_measurements": "This method missed its check: for six elements, differences between mean shifts were 0.32 V off, where 0.25 was allowed and predicting no change gives 0.44. That supports a large change's direction, and not its size. The other quantities are unchecked. No measured shift was compared for Mo. Measured with Ti alone, in other stacks: about +0.25 V for 1 nm of its oxide (Maeng et al., Applied Physics Letters 96, 082905, 2010).", "limits": "There is no silicon channel, gate metal or fixed charge, and the layer was put at the interface by hand. The potentials have no explicit long-range electrostatics. PET-MAD's energies favour large dipoles more than r²SCAN's do, so it probably exaggerates differences between layers. The slab's free faces can set its gap. The melt's height is fixed by an assumed volume for each oxide, which the added thickness mostly repeats.", "note": "This is one small glass. Its step scatters from glass to glass by 0.6 to 1.2 V, depending on the layer, so only the mean of many is a prediction. A state's shares are as the DFT code divides it among the atoms, and another division would give other shares.", "zero_of_the_shifts": "The blank only adds HfO₂ to HfO₂, which should shift nothing, yet its vacuum step lies 0.26 ± 0.05 V from that of the stack with no layer, for an unknown cause. So the zero of these shifts is unsure by about that much, and those from the blank were mostly more negative than the measured ones.", "threshold_shift_of_all_cells_V": {"mean": -0.268, "standard_error": 0.067, "cells": 127, "mean_from_the_stack_with_no_layer": -0.002}, "r2SCAN": {"vacuum_step_hafnia_less_silica_eV": -0.597, "slab_gap_eV": 2.273, "highest_filled_state_shares": {"O": 0.97, "Si": 0.0, "Hf": 0.01, "Mo": 0.02, "Ti": 0.0}, "lowest_empty_state_shares": {"O": 0.22, "Si": 0.01, "Hf": 0.0, "Mo": 0.05, "Ti": 0.72}, "threshold_shift_V": -0.831, "largest_force_left_eV_per_angstrom": 0.493, "dopants": {"Mo": {"effective_coordination_number": 4.08, "oxygen_bond_angstrom": 1.8, "share_of_its_oxygens_on_Si": 0.05, "share_of_its_oxygens_on_Hf": 0.58}, "Ti": {"effective_coordination_number": 4.39, "oxygen_bond_angstrom": 1.875, "share_of_its_oxygens_on_Si": 0.22, "share_of_its_oxygens_on_Hf": 0.5}}, "Si_O_Si_bridges": 46, "oxygens_on_one_Si": 4, "O_O_bonds": 0}, "structure_from_the_learned_potentials": {"cell_angstrom": [10.5, 10.5, 30.0], "elements": "O Si Si Si O O O Si O O O Si Si O Si O Si Si Si O Si O O Si O O O Si Si O O O O O Si O O Si O O Si O O O O Si O O Si O O O O Si O Si O O O Si Si O O Si O O O O O O O O O O O O O O O Hf O O O Hf O O O Hf O O Hf O Hf O O O O Hf O O O Hf O O Hf O O Hf Hf Hf O O O Hf O Hf O O O O O Hf Hf Hf Hf O O O Hf Hf O O Hf O O O Hf Hf Hf O Hf O O O O O Mo O O O Ti Ti Mo O O Mo O O O O O O Ti O O Mo O O O Ti O O", "tags": "0011110000011011100100011010011000111010011111001101010011111000110111101221211111121212122121112112222112212112212122121212211112221222112122211111111111111111111111111111", "positions_angstrom": [[3.377, 3.662, 5.983], [4.443, 4.417, 6.967], [7.248, 6.672, 9.097], [3.566, 2.007, 13.636], [1.486, 5.67, 17.453], [10.274, 7.544, 15.901], [4.053, 10.207, 8.431], [3.452, 9.07, 7.428], [10.32, 10.194, 5.796], [0.429, 7.787, 7.08], [9.6, 4.135, 7.294], [3.75, 9.716, 12.24], [4.745, 0.433, 9.676], [0.727, 4.237, 5.339], [4.869, 4.562, 12.607], [3.96, 1.816, 9.953], [1.13, 8.258, 11.457], [1.226, 7.245, 8.428], [0.24, 4.218, 8.413], [1.291, 0.116, 17.07], [5.361, 7.169, 6.911], [0.87, 9.965, 8.251], [9.397, 2.346, 5.306], [8.558, 8.372, 11.204], [0.447, 0.904, 10.41], [4.699, 8.564, 6.524], [8.25, 1.945, 10.835], [9.644, 3.925, 5.707], [10.428, 0.563, 8.926], [2.172, 9.507, 11.722], [8.904, 10.461, 9.201], [4.219, 6.012, 6.844], [7.773, 5.666, 7.938], [6.551, 6.678, 5.919], [1.534, 3.459, 11.997], [4.741, 4.069, 11.06], [10.016, 3.725, 9.753], [0.819, 9.331, 6.751], [4.611, 3.223, 13.513], [2.749, 7.837, 8.266], [1.814, 3.294, 6.186], [8.372, 7.725, 9.691], [2.347, 2.202, 12.581], [4.064, 0.528, 13.192], [6.34, 5.183, 12.869], [2.315, 6.053, 13.458], [6.019, 4.172, 6.574], [0.948, 5.666, 8.524], [7.768, 0.487, 10.204], [6.336, 0.717, 9.494], [9.992, 1.498, 7.673], [10.095, 8.916, 11.725], [1.41, 1.772, 5.775], [3.745, 3.42, 9.966], [2.364, 9.515, 6.3], [7.235, 5.285, 6.429], [4.315, 8.535, 13.16], [2.214, 3.755, 10.532], [0.903, 7.733, 9.956], [9.242, 3.21, 11.069], [7.48, 5.664, 11.846], [4.112, 3.984, 8.491], [5.928, 7.349, 8.439], [10.37, 1.303, 6.091], [6.812, 5.795, 10.374], [0.001, 2.767, 12.066], [1.483, 3.366, 7.783], [7.673, 9.742, 11.289], [4.617, 9.91, 10.909], [8.576, 4.475, 11.782], [1.545, 7.14, 12.504], [8.346, 4.826, 5.312], [8.612, 1.408, 21.024], [3.39, 5.319, 22.877], [10.389, 0.068, 22.874], [7.174, 2.173, 14.826], [6.888, 7.846, 22.687], [6.948, 1.393, 19.014], [1.6, 1.435, 20.974], [3.301, 7.885, 20.188], [5.176, 6.73, 20.988], [3.148, 9.511, 15.423], [5.17, 6.326, 17.676], [10.39, 3.845, 24.263], [1.746, 9.181, 20.471], [8.638, 2.551, 24.634], [5.127, 3.908, 21.012], [1.639, 1.181, 23.157], [3.388, 0.879, 19.197], [5.138, 7.803, 24.642], [3.39, 3.843, 24.259], [4.826, 1.56, 17.078], [5.141, 1.18, 23.157], [6.92, 4.246, 19.12], [1.565, 6.689, 20.991], [1.999, 2.635, 17.554], [3.388, 2.592, 22.673], [8.648, 0.182, 19.362], [5.213, 1.372, 20.967], [1.643, 4.991, 24.694], [3.389, 0.065, 22.871], [8.639, 6.437, 23.174], [1.638, 2.551, 24.627], [8.552, 9.286, 20.864], [3.477, 2.535, 20.571], [8.64, 10.248, 24.691], [10.39, 5.321, 22.881], [6.857, 8.162, 20.596], [10.388, 9.1, 24.269], [1.407, 0.216, 19.103], [2.372, 6.498, 14.989], [5.139, 2.55, 24.629], [10.382, 2.596, 22.676], [8.663, 5.384, 19.384], [5.14, 4.99, 24.692], [10.369, 8.129, 20.566], [10.38, 7.847, 22.688], [8.637, 7.804, 24.649], [4.961, 7.489, 15.695], [6.888, 2.594, 22.674], [8.603, 0.361, 16.294], [8.639, 1.184, 23.159], [6.894, 2.781, 20.586], [5.142, 6.432, 23.17], [6.891, 3.843, 24.262], [10.273, 1.473, 19.085], [10.356, 6.71, 19.192], [1.833, 3.926, 20.541], [3.25, 6.599, 16.869], [3.389, 9.099, 24.266], [6.891, 5.319, 22.879], [1.64, 10.246, 24.688], [10.439, 2.844, 20.565], [5.138, 10.246, 24.688], [1.637, 7.804, 24.641], [8.641, 4.992, 24.695], [5.243, 5.286, 19.528], [5.297, 0.251, 18.731], [6.89, 9.098, 24.268], [4.182, 3.51, 18.809], [1.64, 6.433, 23.171], [6.89, 0.066, 22.874], [3.387, 7.844, 22.685], [8.563, 6.723, 21.032], [4.995, 9.114, 20.084], [3.252, 5.916, 19.265], [10.335, 5.925, 16.429], [0.961, 0.233, 13.873], [7.107, 9.304, 18.735], [9.039, 0.644, 13.246], [1.942, 0.285, 15.495], [0.106, 0.586, 12.384], [7.85, 0.632, 14.774], [10.393, 4.27, 19.122], [8.662, 3.912, 20.865], [6.29, 7.878, 17.392], [6.988, 6.863, 19.046], [10.237, 9.456, 19.009], [6.488, 9.943, 14.531], [10.324, 4.922, 15.062], [2.971, 1.898, 15.145], [3.84, 4.492, 16.321], [1.374, 5.447, 19.469], [7.546, 7.719, 16.329], [8.14, 7.134, 12.189], [3.632, 2.93, 17.129], [5.392, 9.503, 17.031], [3.815, 5.728, 12.91], [3.033, 8.147, 18.195], [4.827, 9.058, 14.889], [1.522, 4.679, 13.01], [8.82, 5.495, 17.327]]}, "structure_after_r2SCAN": {"cell_angstrom": [10.5, 10.5, 30.0], "elements": "O Si Si Si O O O Si O O O Si Si O Si O Si Si Si O Si O O Si O O O Si Si O O O O O Si O O Si O O Si O O O O Si O O Si O O O O Si O Si O O O Si Si O O Si O O O O O O O O O O O O O O O Hf O O O Hf O O O Hf O O Hf O Hf O O O O Hf O O O Hf O O Hf O O Hf Hf Hf O O O Hf O Hf O O O O O Hf Hf Hf Hf O O O Hf Hf O O Hf O O O Hf Hf Hf O Hf O O O O O Mo O O O Ti Ti Mo O O Mo O O O O O O Ti O O Mo O O O Ti O O", "tags": "0011110000011011100100011010011000111010011111001101010011111000110111101221211111121212122121112112222112212112212122121212211112221222112122211111111111111111111111111111", "positions_angstrom": [[3.377, 3.662, 5.983], [4.443, 4.417, 6.967], [7.245, 6.671, 9.09], [3.674, 1.921, 13.42], [1.162, 4.922, 17.187], [9.802, 6.456, 15.423], [4.053, 10.207, 8.431], [3.452, 9.07, 7.428], [10.32, 10.194, 5.796], [0.429, 7.787, 7.08], [9.6, 4.135, 7.294], [3.828, 9.623, 12.093], [4.784, 0.393, 9.664], [0.727, 4.237, 5.339], [4.818, 4.542, 12.571], [4.006, 1.777, 9.968], [1.139, 8.293, 11.417], [1.226, 7.245, 8.428], [0.24, 4.218, 8.413], [0.91, -0.68, 16.702], [5.361, 7.169, 6.911], [0.87, 9.965, 8.251], [9.397, 2.346, 5.306], [8.561, 8.356, 11.18], [0.396, 0.862, 10.426], [4.699, 8.564, 6.524], [8.268, 1.881, 10.859], [9.644, 3.925, 5.707], [10.428, 0.563, 8.926], [2.265, 9.449, 11.573], [8.897, 10.442, 9.143], [4.219, 6.012, 6.844], [7.773, 5.666, 7.938], [6.551, 6.678, 5.919], [1.465, 3.389, 11.876], [4.684, 4.096, 11.013], [9.97, 3.753, 9.752], [0.819, 9.331, 6.751], [4.729, 3.147, 13.411], [2.749, 7.837, 8.266], [1.814, 3.294, 6.186], [8.374, 7.721, 9.669], [2.41, 2.286, 12.499], [4.192, 0.528, 12.824], [6.242, 5.272, 12.838], [2.136, 5.955, 13.339], [6.019, 4.172, 6.574], [0.948, 5.666, 8.524], [7.771, 0.46, 10.154], [6.358, 0.728, 9.442], [9.992, 1.498, 7.673], [10.083, 8.936, 11.696], [1.41, 1.772, 5.775], [3.724, 3.376, 9.939], [2.364, 9.515, 6.3], [7.235, 5.285, 6.429], [4.302, 8.434, 13.051], [2.157, 3.665, 10.406], [0.864, 7.726, 9.94], [9.197, 3.205, 11.058], [7.434, 5.671, 11.841], [4.112, 3.984, 8.491], [5.928, 7.349, 8.439], [10.37, 1.303, 6.091], [6.801, 5.798, 10.359], [-0.063, 2.689, 12.031], [1.483, 3.366, 7.783], [7.699, 9.742, 11.265], [4.736, 9.729, 10.771], [8.48, 4.429, 11.793], [1.487, 7.2, 12.513], [8.346, 4.826, 5.312], [8.294, 0.644, 20.679], [3.003, 4.514, 22.563], [10.002, -0.738, 22.56], [7.058, 1.844, 15.241], [6.502, 7.041, 22.373], [6.614, 0.688, 18.758], [1.239, 0.639, 20.674], [2.907, 7.174, 20.04], [4.819, 5.94, 20.678], [3.031, 9.55, 15.153], [4.761, 5.843, 17.559], [10.003, 3.04, 23.949], [1.32, 8.413, 20.302], [8.251, 1.746, 24.32], [4.703, 3.101, 20.692], [1.252, 0.376, 22.842], [2.985, 0.184, 18.817], [4.752, 6.998, 24.328], [3.003, 3.038, 23.945], [4.684, 1.203, 16.944], [4.754, 0.375, 22.843], [6.449, 3.55, 18.836], [1.146, 5.894, 20.706], [1.706, 1.682, 16.768], [3.001, 1.787, 22.359], [8.336, -0.549, 18.954], [4.807, 0.586, 20.615], [1.256, 4.186, 24.379], [3.002, -0.74, 22.557], [8.252, 5.632, 22.86], [1.252, 1.746, 24.313], [8.21, 8.521, 20.523], [3.011, 1.757, 20.279], [8.253, 9.442, 24.376], [10.003, 4.516, 22.567], [6.541, 7.388, 20.302], [10.002, 8.295, 23.955], [1.086, -0.709, 18.738], [2.06, 6.18, 14.907], [4.752, 1.744, 24.315], [9.995, 1.791, 22.362], [8.255, 4.608, 19.04], [4.753, 4.185, 24.378], [9.96, 7.34, 20.264], [9.994, 7.042, 22.374], [8.25, 6.999, 24.335], [4.517, 7.087, 15.599], [6.501, 1.789, 22.36], [8.281, -0.257, 16.564], [8.252, 0.379, 22.845], [6.532, 2.047, 20.287], [4.755, 5.627, 22.856], [6.504, 3.038, 23.948], [10.021, 0.66, 18.749], [9.962, 5.912, 18.86], [1.413, 3.168, 20.282], [2.848, 6.13, 16.77], [3.003, 8.294, 23.952], [6.504, 4.514, 22.565], [1.254, 9.441, 24.374], [10.063, 2.027, 20.24], [4.751, 9.441, 24.374], [1.25, 6.999, 24.327], [8.254, 4.187, 24.38], [4.738, 4.499, 19.258], [4.933, -0.431, 18.642], [6.503, 8.293, 23.954], [3.43, 2.92, 18.569], [1.253, 5.628, 22.857], [6.503, -0.739, 22.56], [3.0, 7.039, 22.371], [8.184, 5.933, 20.726], [4.626, 8.358, 19.86], [2.824, 5.356, 18.974], [9.964, 4.935, 16.17], [0.875, 0.289, 13.657], [6.706, 8.616, 18.503], [8.823, 0.478, 13.49], [1.68, 0.213, 15.457], [-0.232, 0.553, 12.381], [7.656, 0.297, 15.016], [10.018, 3.472, 18.779], [8.281, 3.14, 20.506], [5.941, 7.286, 17.165], [6.78, 6.214, 18.672], [9.879, 8.623, 18.664], [6.273, 9.731, 14.578], [10.114, 3.769, 14.928], [3.109, 1.643, 14.878], [3.664, 3.993, 16.152], [0.964, 4.683, 19.179], [7.136, 7.076, 16.035], [8.142, 7.124, 12.167], [3.375, 2.372, 16.775], [5.086, 9.01, 16.863], [3.659, 5.601, 12.895], [2.502, 7.687, 18.041], [4.588, 8.755, 14.867], [1.264, 4.717, 12.728], [8.38, 4.604, 16.99]]}, "run_times": ["melt and quench of 2 cells with the learned potential PET-MAD, 64 runs (172 atoms): 2,129 to 6,232 s each on 4 vCPUs (AMD EPYC, Intel Xeon).", "r²SCAN relaxation, 128 runs (172 atoms): 163 to 1,168 s each on 16 vCPUs (AMD EPYC, Intel Xeon).", "HSE06 single point, 4 runs (172 atoms): 788 to 1,011 s each on 16 vCPUs (AMD EPYC)."]}